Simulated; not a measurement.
{"stack_from_the_bottom_up": "Cu(111) | 7 atomic planes of Ti(0001) | Cu(111)", "subject": "The electrical resistance and the adhesion of a thin crystalline layer between two conductors, as at the floor of a via in a chip's wiring.", "series": ["Conductors on both sides of 7 atomic planes of Ti(0001) (what changes is the conductor, and with it the match of the lattices)", "Films of Ti(0001) between two crystals of Cu(111) (what changes is the film's thickness)"], "method": {"structure": "Plane-wave PAW r²SCAN in our DFT code, at 0 K, with a smooth cutoff centred on 450 eV and no spin–orbit coupling. The slab has 61 atoms and 22 Å², with vacuum beyond it and a dipole correction. Its crystals share one plane lattice, at which each bulk was relaxed along the normal. Each lead's outer planes keep that bulk's spacing, and the upper ones move as one block. The rest was relaxed with 36 k-points in the plane and 0.2 eV of Gaussian smearing, without spin.", "search": "The learned potentials PET-MAD-XS and PET-MAD proposed forms, in 360 relaxations and short anneals. Those varied each crystal's translation and twin, and the number of each lead's atoms at its face (by whole formula units), which come from or go to its bulk. 2 of 2 independent searches ended within 0.01 J/m² of PET-MAD's lowest. r²SCAN relaxed 7 forms, and the lowest that kept both leads' crystals whole is given. The faces, their terminations and orientation, and the repeat were chosen, and not searched. The interfaces were kept sharp, so mixing and reaction weren't tried.", "resistance": "Landauer transmission at zero bias between two semi-infinite perfect crystals, from plane-wave PAW DFT in our DFT code, in r²SCAN, PBEsol and LAK (the meta-GGA of Lebeda, Aschebrock and Kümmel), all on one structure. The junction's potential comes from a slab of 101 atoms, with about 15 Å or more of each crystal, k-points that span 38 Å or more, a Gaussian smearing of 0.1 eV and no search for lower electronic states. Each crystal's potential comes from a bulk run of its own. The plane waves fade out smoothly around 450 eV in r²SCAN, 360 eV in PBEsol and 570 eV in LAK. The conductance per area, G, is averaged over the electrons' energies at 300 K, with the atoms at rest, and is summed over 1,493 inequivalent k-points in r²SCAN, which the program refined. With G₁ and G₂ the perfect crystals' ballistic conductances, the specific resistance is 1/G − (1/G₁ + 1/G₂)/2, a formula that takes the arriving electrons' directions to be randomised. 1 fΩ m² is 10⁻¹⁵ Ω m².", "adhesion": "The work of adhesion parts two materials. A bare lead is left with a perfect, pure face, for which any atoms come from or go to its bulk, and a film stays on its other side. The stack has the same layers from both ends, so only its upper side was parted. Each half keeps the stack's plane lattice, and was shaken and relaxed by r²SCAN, with no search for reconstructions. The energies are single points with 80 k-points and 0.15 eV of smearing, extrapolated to none, each with a search for lower electronic states, which tries other magnetic orders in r²SCAN only. PBEsol and RPBE use r²SCAN's structures, scaled evenly to their own mean volume of the two leads."}, "checks_and_errors": {"resistance": "This method missed its lab check. On sharp joins of 27 pairs of elemental metals, the main method differed from the resistances measured in cold, mostly sputtered multilayers by a factor of 1.8 on average, with 16 too high, and several off by over threefold. A magnet counted by a quarter of the sum of its two spins' resistances. Without the 4 pairs that mix most in those samples the mean factor was 1.6. Where two pairs' measurements differ by over 75%, it ordered them rightly 83% of the time. Through a layer of h-BN it was many orders of magnitude under the one measurement, whose transferred sheet may not have been in clean contact. We found no usable measurement for a conducting liner, a residue or a compound's join. As a second code, SIESTA with TBtrans repeated 88 of our smaller junctions in PBEsol, on the same structures and by the same formula. Of those, 53 had a liner or residue, and 81 were drawn at random. It gave no result on 2 more. It hadn't finished 2 more. Our DFT code's whole resistance differed from SIESTA's by a median 1.9%, and by at most 17%.", "adhesion": "Works of adhesion missed our lab check, on 12 similar pairs, nearly all with Cu. Clean cells at 0 K differed from the measurements, most of which were made hot, by 99% of their size on average (10 too high).", "our_tests_of_these_stacks": "In 12 stacks, longer leads with refined k-points moved the resistance by under 4%, but by 9% through graphene. In eight, denser k-points moved the work by under 1%. Relaxing 4 Å more of each lead moved the work by up to 3%, and the resistance by up to 4% in six joins and by 5, 9 and 21% through three crystalline films. In 11 such stacks drawn at random, a search of twice the effort from another seed found a form over 0.01 J/m² lower once, by 0.08 J/m². The match matters more: Mo(001) | TiN(001) | Mo(001) had about three times the resistance and twice the adhesion with Mo[100] along TiN[110], atom for atom, as with their cube axes aligned, at 8:9 cells.", "limits": "The film has no vacancies or grain boundaries, and its atoms are at rest, so it lacks a real film's own resistivity, and its resistance needn't rise with its thickness. A real liner is often amorphous, off its formula or oxidised. A small repeat has no widely spaced misfit dislocations, and fixes the crystals' orientation and strain."}, "layers_in_r²SCAN": {"lower Cu": {"crystal": "fcc", "surface_cells": 4, "principal_strains_in_the_plane_percent": [0.2, 0.2], "strain_along_the_normal_percent": -0.1}, "Ti": {"crystal": "hcp", "surface_cells": 3, "principal_strains_in_the_plane_percent": [-0.4, -0.4], "height_from_its_lowest_atom_to_its_highest_A": 13.86, "mean_and_largest_distance_of_an_atom_from_its_crystal's_site_A": [0.05, 0.08], "least_angle_between_its_closest_rows_and_those_of_the_crystal_below_deg": 30}, "upper Cu": {"crystal": "fcc", "surface_cells": 4, "principal_strains_in_the_plane_percent": [0.2, 0.2], "strain_along_the_normal_percent": -0.1, "least_angle_between_its_closest_rows_and_those_of_the_crystal_below_deg": 30, "orientation": "the lower lead's, turned by 180° about the normal"}, "atoms_added_to_the_lower_and_the_upper_lead's_perfect_face": [0, 0]}, "resistance": {"by_method": {"r²SCAN": {"specific_resistance_fOhm_m2": 6.77, "conductance_per_fOhm_m2": 0.1305, "perfect_crystal's_ballistic_conductance_per_fOhm_m2": 1.12, "percent_of_channels_reflected": 88.3, "program's_estimate_of_the_k_sum's_error_in_the_conductance_percent": 0.9}, "PBEsol": {"specific_resistance_fOhm_m2": 6.23, "conductance_per_fOhm_m2": 0.1402, "perfect_crystal's_ballistic_conductance_per_fOhm_m2": 1.11, "percent_of_channels_reflected": 87.4, "program's_estimate_of_the_k_sum's_error_in_the_conductance_percent": 0.8}, "LAK": {"specific_resistance_fOhm_m2": 7.18, "conductance_per_fOhm_m2": 0.1238, "perfect_crystal's_ballistic_conductance_per_fOhm_m2": 1.12, "percent_of_channels_reflected": 88.9, "program's_estimate_of_the_k_sum's_error_in_the_conductance_percent": 0.8}}, "range_across_methods_as_percent_of_their_mean": 14.0, "what_it_adds_to_a_via_of_10_by_10_nm_in_r²SCAN_ohm": 67.7}, "adhesion": {"Ti | upper Cu": {"work_of_adhesion_J_m2": {"r²SCAN": 3.38, "PBEsol": 3.66, "RPBE": 2.74}, "work_functions_of_the_parted_faces_in_r²SCAN_eV": {"lower half": 4.01, "upper half": 4.84}}}, "other_low_forms": [{"r²SCAN_energy_over_the_given_form_J_m2": 0.012, "r²SCAN_specific_resistance_fOhm_m2": 6.61}], "bonds_and_charges_in_r²SCAN": {"lower Cu | Ti": {"spacing_of_the_two_first_layers_A": 2.27, "their_ranges_of_heights_A": [0.09, 0.01], "pairs_of_the_two_materials": {"Cu-Ti": {"shortest_A": 2.49, "within_3.32_A": {"per_nm2": 54.0, "mean_A": 2.88}}}, "atoms_at_the_interface": {"lower Cu": {"Cu": {"atoms": 4}}, "Ti": {"Ti": {"atoms": 3}}}}, "Ti | upper Cu": {"spacing_of_the_two_first_layers_A": 2.27, "their_ranges_of_heights_A": [0.01, 0.09], "pairs_of_the_two_materials": {"Ti-Cu": {"shortest_A": 2.49, "within_3.32_A": {"per_nm2": 54.0, "mean_A": 2.88}}}, "atoms_at_the_interface": {"Ti": {"Ti": {"atoms": 3}}, "upper Cu": {"Cu": {"atoms": 4}}}}, "the leads' deeper relaxed planes": {"lower Cu": {"Cu": {"atoms": 8}}, "upper Cu": {"Cu": {"atoms": 8}}}}, "notes": ["r²SCAN found moments of up to 1.4 μB in the lower half, counting the slab's far faces.", "PBEsol found moments of up to 0.3 μB in the lower half, counting the slab's far faces.", "RPBE found moments of up to 1.1 μB in the lower half, counting the slab's far faces."], "structure": {"about": "The relaxed slab. Its first 8 atoms and its next 8 are perfect crystal, which the lower and the upper lead continue.", "cell_A": [[5.0661, 0.0, 0.0], [-2.533, 4.3874, 0.0], [0.0, 0.0, 49.0]], "atoms_A": [["Cu", 0.0, 2.925, 8.562], ["Cu", 1.267, 0.731, 8.562], ["Cu", 2.533, 2.925, 8.562], ["Cu", 3.8, 0.731, 8.562], ["Cu", -1.267, 3.656, 6.5], ["Cu", 0.0, 1.462, 6.5], ["Cu", 1.267, 3.656, 6.5], ["Cu", 2.533, 1.462, 6.5], ["Cu", 2.704, 0.028, 39.368], ["Cu", 1.437, 2.222, 39.368], ["Cu", 0.171, 0.028, 39.368], ["Cu", -1.096, 2.222, 39.368], ["Cu", 1.437, 0.76, 41.43], ["Cu", 0.171, 2.953, 41.43], ["Cu", 3.97, 0.76, 41.43], ["Cu", 2.704, 2.953, 41.43], ["Cu", 3.759, 0.824, 14.757], ["Cu", 2.561, 2.929, 14.831], ["Cu", 1.221, 0.65, 14.77], ["Cu", 0.131, 2.928, 14.738], ["Cu", 2.527, 1.476, 12.681], ["Cu", 1.303, 3.678, 12.676], ["Cu", 0.016, 1.469, 12.675], ["Cu", -1.245, 3.646, 12.681], ["Cu", 1.272, 2.2, 10.614], ["Cu", 2.542, 0.002, 10.62], ["Cu", -1.261, 2.194, 10.616], ["Cu", 0.013, 0.005, 10.612], ["Ti", -0.808, 2.945, 17.039], ["Ti", 1.805, 1.53, 17.046], ["Ti", 1.816, 4.372, 17.037], ["Ti", 2.629, 0.019, 19.251], ["Ti", 2.63, 2.951, 19.329], ["Ti", 0.09, 1.487, 19.261], ["Ti", 4.29, 0.053, 21.652], ["Ti", -0.713, 2.962, 21.654], ["Ti", 1.775, 1.453, 21.652], ["Ti", 2.631, 0.029, 23.998], ["Ti", 2.628, 2.954, 23.934], ["Ti", 0.096, 1.488, 23.964], ["Ti", 4.357, 0.02, 26.28], ["Ti", -0.772, 2.924, 26.276], ["Ti", 1.775, 1.526, 26.277], ["Ti", 2.629, 0.026, 28.6], ["Ti", 2.637, 2.944, 28.674], ["Ti", 0.106, 1.493, 28.675], ["Ti", 4.274, 0.024, 30.884], ["Ti", -0.719, 3.002, 30.891], ["Ti", 1.815, 1.441, 30.895], ["Cu", -1.152, 2.131, 33.184], ["Cu", 0.274, 0.037, 33.158], ["Cu", 1.391, 2.328, 33.185], ["Cu", 2.696, 0.029, 33.099], ["Cu", 2.709, 2.963, 35.255], ["Cu", 3.978, 0.742, 35.251], ["Cu", 0.154, 2.965, 35.254], ["Cu", 1.457, 0.779, 35.247], ["Cu", 1.436, 3.684, 37.317], ["Cu", 2.709, 1.495, 37.315], ["Cu", -1.096, 3.691, 37.317], ["Cu", 0.173, 1.492, 37.309]]}, "run_times": ["r²SCAN relaxation of a bulk crystal, in our DFT code, 2 runs (1 to 2 atoms): 5 s each on 8 vCPUs (AMD EPYC).", "r²SCAN relaxation of the bulk crystals on their common plane lattice, in our DFT code (1 atoms): 19 s on 8 vCPUs (AMD EPYC).", "search for the stack's forms with the learned potentials PET-MAD-XS and PET-MAD, 2 runs (61 atoms): 314 to 323 s each on 16 vCPUs (AMD EPYC).", "r²SCAN relaxation of the stack, in our DFT code, 7 runs (60 to 61 atoms): 163 to 1,040 s each on 16 vCPUs (AMD EPYC, AMD EPYC 9R45, Intel Xeon 6975P-C).", "r²SCAN single point of a strained bulk crystal, in our DFT code (1 atoms): 17 s on 8 vCPUs (AMD EPYC).", "r²SCAN single point, in our DFT code, 5 runs (20 to 61 atoms): 274 to 2,723 s each on 16 vCPUs (AMD EPYC, AMD EPYC 9755, AMD EPYC 9R45, Intel Xeon, Intel Xeon 6975P-C).", "r²SCAN relaxation of one of the parted halves, in our DFT code, 3 runs (20 to 41 atoms): 53 to 778 s each on 16 vCPUs (AMD EPYC 9755, Intel Xeon, Intel Xeon 6975P-C).", "PBEsol relaxation of a bulk crystal, in our DFT code (1 atoms): 5 s on 8 vCPUs (AMD EPYC).", "PBEsol single point, in our DFT code, 3 runs (20 to 61 atoms): 200 to 1,163 s each on 16 vCPUs (AMD EPYC, Intel Xeon, Intel Xeon 6975P-C).", "RPBE relaxation of a bulk crystal, in our DFT code (1 atoms): 5 s on 8 vCPUs (AMD EPYC).", "RPBE single point, in our DFT code, 3 runs (20 to 61 atoms): 112 to 612 s each on 16 vCPUs (AMD EPYC, Intel Xeon).", "r²SCAN transmission in our DFT code, 4 runs (101 atoms): 45 to 113 s each on one H100.", "PBEsol transmission in our DFT code, 2 runs (101 atoms): 39 to 150 s each on one H100.", "LAK transmission in our DFT code, 2 runs (101 atoms): 54 to 150 s each on one H100."]}